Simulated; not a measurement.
{"formula": "MgSc6S8", "space_group": "Fm-3m", "property": "orbital make-up of the electronic states", "method": {"name": "r²SCAN, with Löwdin's projections of the states", "program": "our DFT code", "known_error": "In our tests on 61 crystals, our DFT code and VASP agreed within 0.05 eV on a centre and 1 point on a share nine times in ten, but another choice of orbitals often changes a share by 10 to 60% of itself, and typically moves a centre by 0.1 eV, or by 0.3 for an early metal's d and 0.7 for a metal's p."}, "notes": ["Our DFT code projects the states on free atoms' orbitals, made orthogonal by Löwdin's method, and our own script averages over energy, so counts and shares are approximate.", "A shell's centre is the mean energy of the middle 80% of its filled states, over all its element's atoms, and its marks are the means around their 10% and 90% points. Its count includes its share of the bonds, so a formally empty shell has one too.", "Energies are from the Fermi level, and states are counted down to −17 eV. A shell may have gaps between its marks, so its centre is a mean and needn't be a level. Weight in a distant band can pull a mark far out, and the centre too.", "Densities of states are of both spins, and are converged to about 5%, except beside narrow peaks and in dips. Those at the Fermi level are averaged over about 0.1 eV, so beside a steep edge they take in its tail.", "The rest of the states lies in shells that aren't named, such as most elements' outer s, or in no orbital, as between the atoms. Most metals' empty p shells aren't projected on, so their neighbours' counts and shares take in part of that weight.", "The d shell of Sc is wide enough to take in part of the neighbours' states, so its weight in the filled states and at the Fermi level can be too high."], "structure": {"cell": {"a": 10.389}, "sites": [["Mg", "4a", 0, 0, 0], ["Sc", "24d", 0, 0.25, 0.25], ["S", "8c", 0.25, 0.25, 0.25], ["S", "24e", 0.2476, 0, 0]], "relaxed_in": "r²SCAN", "starting_structure": "a calculated one from the Alexandria database"}, "values": {"filled_shells": {"Sc 3d": {"electrons_per_atom": 1.9, "centre_eV": null, "lower_mark_eV": null, "upper_mark_eV": -0.3}, "S 3p": {"electrons_per_atom": 4.9, "centre_eV": -4.95, "lower_mark_eV": -6.5, "upper_mark_eV": -3.3}}, "states_at_the_fermi_level_per_eV_per_atom": 0.3, "mean_states_per_eV_per_atom_in_ranges_from_the_fermi_level": {"−1.5 to 0 eV": 0.18, "−0.3 to 0 eV": 0.24, "0 to 0.3 eV": 0.27, "0 to 1.5 eV": 0.81}, "shares_at_the_fermi_level_percent": {"Sc 3d": 84, "S 3p": 9, "the rest": 7}, "states_at_the_fermi_level_per_eV_per_atom_of_its_element": {"Sc 3d": 0.64, "S 3p": 0.049}}, "ground_state": {"method": "r²SCAN", "program": "our DFT code", "energy_above_hull_meV_per_atom": 15, "magnetic_order": "none"}, "notes_on_the_results": {"notes": ["Part of Sc 3d lies far down, among the s bands, which pull its lower mark down to −10.2 eV, and can pull its centre too, which comes out at −3.95 eV, so neither is given as a value.", "Within 1.5 eV of the Fermi level the density of states, per eV and atom and averaged over about 0.1 eV, is highest (1.62) at the upper end of that range. Within 1.5 eV of the Fermi level it is lowest (0.016) at the lower end of that range."]}, "run_times": {"this_property": ["Our DFT code, r²SCAN single point with density of states (15 atoms, 6×6×6 k-mesh, 11×11×11 k-mesh for the density of states): 12 s on 16 vCPUs (AMD EPYC)."]}}